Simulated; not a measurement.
{"formula": "NiMn2O4", "space_group": "Imma", "property": "lattice thermal conductivity", "of": {"temperature_K": 600}, "method": {"name": "the phonons' Boltzmann equation with three-phonon, four-phonon and isotope scattering but none by spins, and wave-like tunnelling between branches, on forces from r²SCAN+U", "program": "The DFT code, phono3py 4.13 and FourPhonon 1.3, with our own scripts for the force constants", "known_error": "In our test of r²SCAN near 300 K on 44 crystals that are bonded in three dimensions, it lay typically 13% above single crystals' measured values and 50% above polycrystals', and one in ten was off by a factor of 2. None of those was a metal or a magnet, or held hydrogen."}, "notes": ["The crystal is taken as perfectly ordered, and any mixing of its elements on one kind of site, as in a solid solution, would usually lower the conductivity, and greatly if their masses differ widely.", "The conductivity is a mean over directions, for the perfect lattice as it is at 0 K, whether or not that survives to this temperature.", "The force constants were fitted to the forces in 100 randomly displaced supercells, with Born charges found by perturbation theory with PBEsol+U, on the crystal as relaxed in that, with a U of 3.9 eV on Mn and 6.2 eV on Ni.", "The forces are those of the ferrimagnetic state that was calculated, at 0 K. Heat that the spins carry is left out, and so is their scattering of phonons. That scattering would lower the lattice's part, above all where the spins are disordered. In our test at 300 K, MnF₂, MnO and MnTe, and NiO and Fe₂O₃ with a U, came out at 0.7 to 1.4 times their measured conductivities, but Cr₂O₃ at 3.4 times.", "The strongest bonds set the cubic forces' share, which says little of a loosely held atom.", "The carriers' medians are weighted by the heat that each mode carries, and that of the free path needn't be the product of the other two. These medians follow whichever modes still carry the heat, so more scattering can raise them.", "Branches are counted from the lowest at each wavevector.", "The phonons' mesh has 490 wavevectors, and a listed mode's share of the heat is that of all its equivalent wavevectors together. The modes nearest Γ also stand for the longer waves that the mesh misses, so their shares, and those of the lowest frequencies, depend on the mesh.", "Tunnelling between branches is in the conductivity, and is left out of the shares of the heat and of the medians.", "An element's sites are numbered in the order in which the structure lists them.", "The heat capacity and the diffusivity too are the vibrations' alone.", "Wavevectors q are in the reciprocal axes of the conventional cell.", "The remaining notes are on the crystal's structure and ground state.", "In our tests on oxides, the gap in r²SCAN with a U missed measured ones by 0.5 eV on average, and was about as often too wide as too narrow.", "r²SCAN+U can choose the wrong magnetic order, or give one to a crystal that really has none."], "structure": {"cell": {"a": 5.885, "b": 5.921, "c": 8.516}, "sites": [["Ni", "4a", 0, 0, 0], ["Mn", "4c", 0.25, 0.25, 0.25], ["Mn", "4e", 0, 0.25, 0.6149], ["O", "8h", 0, 0.0324, 0.2468], ["O", "8i", 0.2329, 0.25, 0.027]], "relaxed_in": "r²SCAN+U (U = 2.4 eV on Ni and 1.7 eV on Mn)", "starting_structure": "a calculated one from the Materials Project"}, "values": {"conductivity_W_per_m_K": 8.9, "conductivity_by_axis_W_per_m_K": {"a": 10, "b": 8.1, "c": 8.2}, "isotopically_pure_conductivity_W_per_m_K": 8.9, "conductivity_in_100_nm_grains_W_per_m_K": 6.2, "conductivity_by_axis_within_one_100_nm_grain_W_per_m_K": {"a": 7.5, "b": 5.4, "c": 5.5}, "frequency_below_which_heat_is_carried_in_100_nm_grains_cm-1": {"50%": 96, "90%": 309}, "percent_of_heat_by_the_lowest_three_branches_in_100_nm_grains": 70, "lattice_thermal_diffusivity_mm2_per_s": 2.5, "isochoric_heat_capacity_MJ_per_m3_K": 3.63, "heat_carriers": {"median_free_path_nm": 33, "median_speed_km_per_s": 3.5, "median_lifetime_ps": 8.4, "percent_of_heat_capacity_that_carries_half_the_heat": 0.88}, "frequency_below_which_heat_is_carried_cm-1": {"50%": 81, "90%": 259}, "percent_of_heat_by_frequency_cm-1": {"0 to 50": 20, "50 to 100": 45, "100 to 150": 16, "150 to 200": 4, "200 to 250": 5, "250 to 300": 3, "300 to 350": 2, "350 to 400": 3, "over 400": 3}, "percent_of_heat_by_branch": {"1": 23, "2": 32, "3": 24, "4": 2, "5": 1, "6": 1, "7 to 42": 17}, "modes_that_carry_the_most_heat": [{"branch": 3, "at": "q = (0, 1/7, 0)", "equivalent_wavevectors": 2, "frequency_cm-1": 55, "speed_km_per_s": 6.7, "lifetime_ps": 30, "percent_of_heat": 3.5}, {"branch": 3, "at": "q = (1/7, 0, 0)", "equivalent_wavevectors": 2, "frequency_cm-1": 60, "speed_km_per_s": 7.1, "lifetime_ps": 20, "percent_of_heat": 2.5}, {"branch": 3, "at": "q = (1/7, 0, 1/5)", "equivalent_wavevectors": 4, "frequency_cm-1": 81, "speed_km_per_s": 6.9, "lifetime_ps": 12, "percent_of_heat": 2.5}, {"branch": 3, "at": "q = (1/7, 1/7, 1/5)", "equivalent_wavevectors": 8, "frequency_cm-1": 94, "speed_km_per_s": 6.2, "lifetime_ps": 8.3, "percent_of_heat": 2.4}, {"branch": 3, "at": "q = (1/7, 1/7, 0)", "equivalent_wavevectors": 4, "frequency_cm-1": 74, "speed_km_per_s": 6.3, "lifetime_ps": 13, "percent_of_heat": 2.3}, {"branch": 3, "at": "q = (0, 0, 1/5)", "equivalent_wavevectors": 2, "frequency_cm-1": 52, "speed_km_per_s": 6.5, "lifetime_ps": 22, "percent_of_heat": 2.3}, {"branch": 3, "at": "q = (0, 1/7, 1/5)", "equivalent_wavevectors": 4, "frequency_cm-1": 80, "speed_km_per_s": 6.7, "lifetime_ps": 11, "percent_of_heat": 2.2}, {"branch": 2, "at": "q = (1/7, 0, 0)", "equivalent_wavevectors": 2, "frequency_cm-1": 32, "speed_km_per_s": 4.0, "lifetime_ps": 55, "percent_of_heat": 2.2}], "heat_capacity_weighted_anharmonic_linewidth_percent_of_frequency": 2.1, "cubic_forces_at_classical_thermal_displacements_percent_of_harmonic": 23, "four_phonon_percent_of_heat_carrying_phonons_scattering": 7, "tunnelling_percent_of_conductivity": 6}, "ground_state": {"method": "r²SCAN+U", "program": "dft", "energy_above_hull_meV_per_atom": 17, "magnetic_order": "ferrimagnetic"}, "notes_on_the_results": {"notes": ["The conductivity would be 7% higher without four-phonon scattering, and unchanged in the relaxation-time approximation.", "Our own correction for the longest sound waves, which phono3py's mesh samples poorly, gives 14% of the conductivity.", "The grains' walls are taken to scatter every phonon. The conductivity in grains includes 0.52 W/(m K) of tunnelling, which was calculated again with the walls' scattering added to the modes' widths. The values by axis within one grain include tunnelling.", "Tunnelling isn't calculated again for the mean values without four-phonon scattering and with one isotope of each element, but is held at 0.52 W/(m K).", "By the fitted force constants, the lowest optical mode at Γ is 160 cm⁻¹, moving the atoms mostly along b, with 52% of its kinetic energy on Ni, 37% on Mn (32% on Mn2) and 11% on O; and the lowest mode of the waves that double the cell, at q = (0, 1/2, 1/2), is 81 cm⁻¹, with 52% of its kinetic energy on Mn (31% on Mn1 and 21% on Mn2), 29% on O (15% on O2 and 14% on O1) and 18% on Ni. A mode can be low because its atoms are heavy, so these shares needn't show which atom is held most loosely.", "A separate calculation of its harmonic spectrum, by frozen waves, found no imaginary mode at its own wavevectors.", "The remaining notes are on the crystal's structure and ground state.", "The crystal lies 17 meV per atom above another structure of this formula, one built by analogy with a form of NiAl₂O₄, in space group P4_122."]}, "run_times": {"this_property": ["Drawing of randomly displaced supercells: 3 s on 4 vCPUs (AMD EPYC).", "r²SCAN+U single point, 104 runs (spin-polarised): from 13 s (42 atoms, 12 k-points) to 1.7 min (70 atoms, 32 k-points) on 16 vCPUs (AMD EPYC), summing to 48 min.", "PBEsol+U single point, 14 runs (14 atoms, spin-polarised): from 8 s (48 k-points, light settings) to 37 s (384 k-points) on 4 vCPUs, summing to 3.6 min.", "PBEsol+U search for the lowest filling of the orbitals, 2 runs (14 atoms, 16 k-points, spin-polarised, light settings): 5 to 8 s each on 4 vCPUs (AMD EPYC).", "PBEsol+U relaxation (14 atoms, 5×5×5 k-mesh, spin-polarised, 5 steps): 14 s on 16 vCPUs (AMD EPYC).", "PBEsol+U single point with band energies (14 atoms, 245 k-points, bands at 156 k-points, spin-polarised): 18 s on 16 vCPUs (AMD EPYC).", "PBEsol+U single point with band energies, 2 runs (14 atoms, 245 k-points, spin-polarised): 29 s (bands at 22 k-points) and 31 s (bands at 10 k-points) on 4 vCPUs.", "PBEsol+U DFPT permittivity and Born charges with their ground state (14 atoms, 144 k-points, further k-points of its own for the field's response, spin-polarised): 30 s on 16 vCPUs (AMD EPYC).", "phono3py and FourPhonon, phonon Boltzmann transport with three-phonon scattering and randomly sampled four-phonon processes, after a fit of force constants to given forces (14 atoms, 490 three-phonon q-points): 3.9 min on 16 vCPUs (AMD EPYC).", "Together these used 14 vCPU-hours."]}}